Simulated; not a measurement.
{"formula": "BaMnSnF6", "space_group": "P3", "property": "altermagnetism and spin splitting", "method": {"name": "r²SCAN+U (U = 1.7 eV on Mn)", "program": "dft", "known_error": "Its classing of a given order agreed with a second analysis for all 137 antiferromagnets in our tests, so it is as sure as the calculated order and structure."}, "notes": ["These values belong to the calculated collinear order, which may well not be the real one, and another order would have others.", "The values leave out spin–orbit coupling.", "The remaining notes are on the crystal's structure and ground state.", "In our tests on five chlorides and bromides, the gap in r²SCAN with a U was up to 1.5 eV too narrow. We have tested no fluoride, whose gap may be several eV too narrow.", "r²SCAN+U can choose the wrong magnetic order, or give one to a crystal that really has none."], "caution": "The crystal's structure or ground state is in some doubt; see the notes after the results.", "values": {"is_altermagnet": false, "largest_spin_moment_within_a_sphere_μB": 4.21}, "structure": {"cell": {"a": 6.056, "c": 4.402}, "sites": [["Ba", "1a", 0, 0, 0], ["Mn", "1b", "1/3", "2/3", 0.3502], ["Sn", "1c", "2/3", "1/3", 0.4294], ["F", "3d", 0.0827, 0.7726, 0.5275], ["F", "3d", 0.4547, 0.0252, 0.0979]], "relaxed_in": "r²SCAN+U (U = 1.7 eV on Mn)", "starting_structure": "a calculated one from the Alexandria database"}, "ground_state": {"method": "r²SCAN+U", "program": "dft", "energy_above_hull_meV_per_atom": 53, "magnetic_order": "antiferromagnetic", "kind_of_order_is_decided_in_this_method": false}, "notes_on_the_results": {"notes": ["In the calculated order, spins are opposed in all of the Mn–Mn pairs at 4.40 Å and in 2/3 at 6.06 Å. The real crystal's pattern can be another.", "It isn't an altermagnet, since a translation takes one spin's atoms to the other's, which makes the two spins' bands the same at every k-point. None of the orders that were searched is one.", "The remaining notes are on the crystal's structure and ground state.", "The magnetic order is undecided, since the lowest states are too close to rank with confidence.", "The gap depends on the order: in r²SCAN+U and on the same k-points, another state, with a net moment of 5.0 μB per formula unit, has a gap that is 0.05 eV narrower."]}}